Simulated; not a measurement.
{"material": "amorphous Hf₆₂Zr₃₃La₅ oxide", "nominal_atomic_percent": {"Hf": 20.84, "La": 1.68, "O": 66.39, "Zr": 11.09}, "how_its_cells_were_made": "The learned potential PET-MAD-S 1.6 cooled 6 melts of about 101 atoms (starting temperature 4300 to 4500 K) at 94 to 290 K/ps, with its pressure corrected to DFT's, to 45% of their starting temperature, and then to 300 K in a few ps. VASP, in r²SCAN+rVV10 without spin, then relaxed each glass's atoms and volume at 0 K. Springs kept the hot anions from pairing. So fast a quench leaves more disorder than a real glass has, and the composition may really crystallise or unmix.", "cell": "Number 4 of 6. One cell's values scatter about the glass's.", "atoms_in_the_cell": {"Hf": 21, "La": 2, "O": 67, "Zr": 11}, "structure": {"method": "A learned potential's quench, last relaxed in r²SCAN+rVV10 by our DFT code.", "cubic_cell_side_angstrom": 10.735, "positions_angstrom": {"Hf": [[2.66, 3.32, 6.46], [1.37, 9.84, 5.24], [6.75, 0.51, 2.54], [1.15, 9.39, 0.25], [4.94, 2.95, 1.02], [7.16, 5.42, 2.26], [1.36, 6.57, 6.23], [9.39, 2.4, 2.03], [7.13, 5.54, 9.64], [6.59, 5.33, 5.91], [4.06, 5.68, 3.69], [8.46, 1.14, 9.82], [9.95, 9.1, 8.13], [3.97, 7.61, 0.94], [6.66, 8.8, 7.51], [1.42, 2.29, 0.19], [1.07, 6.95, 2.89], [1.53, 2.16, 3.53], [5.77, 2.78, 7.89], [5.27, 2.86, 4.36], [10.4, 6.37, 0.01]], "La": [[4.85, 10.66, 9.76], [8.26, 1.03, 5.83]], "O": [[3.29, 9.87, 4.66], [7.14, 7.4, 9.02], [8.34, 9.15, 4.41], [10.53, 0.1, 1.15], [3.24, 10.55, 7.71], [4.09, 3.86, 2.71], [6.01, 0.62, 7.53], [5.24, 6.76, 5.08], [9.72, 2.79, 6.78], [3.73, 3.84, 8.16], [7.84, 1.46, 0.94], [6.25, 2.52, 2.58], [4.11, 6.36, 10.14], [1.28, 2.58, 8.67], [3.08, 3.46, 0.14], [2.44, 6.62, 4.54], [8.58, 4.11, 2.34], [8.64, 0.86, 3.31], [8.36, 9.76, 7.14], [1.88, 1.44, 6.13], [8.58, 5.24, 5.62], [10.18, 2.54, 4.05], [7.34, 10.14, 9.6], [5.78, 9.35, 5.77], [3.2, 9.07, 10.36], [0.61, 2.97, 1.92], [2.83, 6.32, 2.08], [0.19, 8.51, 4.26], [9.07, 5.23, 9.32], [1.63, 3.79, 4.71], [10.72, 6.05, 4.56], [6.29, 4.86, 7.94], [4.41, 2.19, 6.42], [7.85, 6.85, 3.52], [6.71, 3.19, 5.97], [5.35, 6.86, 2.46], [0.77, 4.8, 9.87], [10.68, 8.28, 1.69], [2.5, 9.01, 1.97], [7.35, 7.32, 6.27], [4.96, 0.79, 1.32], [3.59, 1.56, 4.06], [1.13, 9.29, 8.83], [5.43, 9.66, 2.99], [6.19, 4.73, 3.94], [4.1, 4.38, 5.39], [6.16, 0.95, 4.57], [0.77, 0.25, 3.69], [10.3, 7.47, 6.89], [6.2, 4.57, 0.53], [10.04, 0.36, 8.9], [2.08, 8.41, 6.55], [5.36, 2.28, 9.81], [7.96, 9.58, 1.79], [8.04, 6.52, 0.66], [5.65, 8.63, 0.42], [7.87, 2.59, 8.64], [2.54, 6.31, 7.86], [0.77, 4.64, 6.95], [9.98, 2.54, 10.48], [0.11, 10.37, 6.65], [1.92, 0.53, 10.13], [9.64, 8.29, 9.97], [1.44, 7.3, 10.44], [0.06, 5.71, 1.78], [4.84, 8.63, 8.27], [2.44, 1.34, 1.8]], "Zr": [[3.56, 10.63, 2.71], [7.6, 8.52, 0.14], [9.12, 7.34, 5.14], [4.48, 0.19, 6.02], [10.26, 4.08, 5.28], [6.3, 8.2, 4.12], [1.34, 0.63, 8.07], [2.79, 5.01, 9.5], [10.15, 3.62, 8.6], [2.93, 8.24, 8.45], [9.81, 9.83, 2.8]]}}, "density": {"method": "The volume that VASP's r²SCAN+rVV10 gave after the learned potential's quench.", "known_error": "It was 4% from the measured density (root mean square) in 45 oxide glasses and dense films.", "g_per_cm3": 8.19}, "thermal_conductivity": {"method": "Calculated by the harmonic theory of Allen and Feldman, in r²SCAN+rVV10 without spin, by our plane-wave PAW DFT code. That relaxed the cell's atoms again at its volume, to 0.003 eV/Å, and found its force constants by perturbation theory, at 500 eV and Γ. They were interpolated to 4×4×4 wavevectors, with the long-ranged forces of the Born charges. A mode's diffusivity sums its couplings to the others by the heat flux, and we gave that sum's delta function a Gaussian's standard deviation of 1.1 meV, which is four spacings of the lower half of the modes. The modes have Bose–Einstein statistics, and the structure is frozen at every temperature. Anharmonicity, the long free paths of sound waves, any electrons' heat and a film's interfaces are left out.", "known_error": "It usually reads low, and it failed its check on films. For about 55 bulk oxide glasses at room temperature, it gave a median 0.8 of the measured value, and 0.65 to 1.1 for eight in ten. About a quarter of those were measured as diffusivities, which we multiplied by our own heat capacities. For 19 oxide and nitride films the median was 0.8 too, but that range was 0.5 to 1.6, and it predicted the changes between one laboratory's films no better than assuming none. In–Zn and In–Ga–Zn oxides read 0.45 to 0.75, and no oxide of Hf or Zr could be checked. Other temperatures are nearly unchecked, and the cold values can be much lower still, as Si₃N₄'s was at 100 K.", "at_300_k_w_per_m_k": 0.929, "along_x_y_and_z_at_300_k_w_per_m_k": [0.926, 0.931, 0.928], "by_temperature_w_per_m_k": {"100 K": 0.456, "150 K": 0.634, "200 K": 0.767, "250 K": 0.861, "300 K": 0.929, "400 K": 1.01, "500 K": 1.06, "600 K": 1.08}}, "dielectric_response": {"method": "Perturbation theory in r²SCAN+rVV10 by our DFT code, on a shifted 2×2×2 mesh, with the ions' part from the harmonic modes at Γ. One soft mode can dominate that part in a cell.", "known_error": "These weren't themselves checked against measurements. In 356 oxide cells both constants were a median 2% above those of a method in VASP, whose static constant erred by about 25% against measured oxides. That one was 1.6 to 1.8 times too high for five of nine films with much La or Zr, and only 0.4 to 0.6 of the four highest measured constants, those of Nb₂O₅, SrTa₂O₆, LaLuO₃ and a bismuth borate.", "electronic_dielectric_constant": 4.59, "static_dielectric_constant": 23.2, "mean_born_charges_e": {"Hf": 5.04, "La": 4.29, "O": -2.55, "Zr": 5.14}}, "notes_on_the_results": {"remarks": ["1 of the 6 melts showed Bragg peaks at first, and ended amorphous only when cooled again, faster."]}, "run_times": ["r²SCAN+rVV10 relaxation, perturbation theory with a field and Allen–Feldman sums in our DFT code (101 atoms): 917 s on 16 vCPUs (AMD EPYC)."]}